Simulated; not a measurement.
{"formula": "YHgIn2", "space_group": "P4/mmm", "property": "relaxed structure and formation energy", "method": {"name": "r²SCAN", "program": "our DFT code", "known_error": "On alloys and other crystals with few anions or none in our tests, it missed measured formation enthalpies by 0.05 eV per atom and volumes by 1.5% on average. Its competing phases and elements may have used any of our builds. Put on one zero, their energies agreed within 0.13 meV per atom in nine of ten, but about one magnetic run in fifty ended in another state."}, "notes": ["A learned potential took the relaxation's first steps, and DFT finished it. No distortion of lower symmetry was looked for, except any that an order of spins or orbitals brings, so the crystal may be unstable against one.", "The values with spin–orbit coupling rest on a further run, with no atom moved. All the others leave it out. In our tests on six compounds, our DFT code and VASP differed by 0.01 eV per atom on average in the coupling's effect on the formation energy.", "The hull is built from a list of measured and predicted phases of these elements, in the same method. Most of those were relaxed by a learned potential and then loosely by DFT, which in a few left the potential's cell as it was.", "In our tests the cohesive energies of 22 transition metals missed by 0.4 eV per atom on average, and a compound carries its elements' errors in proportion.", "The states at the Fermi level are averaged over about 0.1 eV.", "Our list of phases has no other structure of this formula, so none was compared."], "values": {"formation_energy_eV_per_atom": -0.499, "energy_above_hull_meV_per_atom": 0, "cohesive_energy_eV_per_atom": 2.84, "band_gap_eV": 0.0, "states_at_fermi_level_per_eV_per_atom": 0.32, "unenhanced_sommerfeld_coefficient_mJ_per_K2_per_mol_of_atoms": 0.76, "density_g_per_cm3": 8.98, "volume_Å3_per_atom": 23.99, "magnetic_order": "none", "formation_energy_with_spin_orbit_eV_per_atom": -0.522, "band_gap_with_spin_orbit_eV": 0.0, "states_at_fermi_level_with_spin_orbit_per_eV_per_atom": 0.33, "dimensions_of_bonding": 3, "is_polar": false, "nearest_neighbours_Å": {"Hg–In": 3.23, "Y–In": 3.23}, "neighbours": {"Y": "8 In at 3.23 Å and 4 Hg at 3.24 Å [cuboctahedron]", "Hg": "8 In at 3.23 Å and 4 Y at 3.24 Å [cuboctahedron]", "In": "4 Y at 3.23 Å, 4 Hg at 3.23 Å and 4 In at 3.24 Å [cuboctahedron]"}, "lowest_mixture_of_other_formulas": [{"formula": "Y2HgIn5", "space_group": "Pbam", "share_of_atoms": 0.8, "formation_energy_eV_per_atom": -0.516, "structure_is_from": "Alexandria"}, {"formula": "YHg3", "space_group": "P6_3/mmc", "share_of_atoms": 0.2, "formation_energy_eV_per_atom": -0.423, "structure_is_from": "the Materials Project"}], "energy_above_that_mixture_meV_per_atom": -2}, "structure": {"cell": {"a": 4.589, "c": 4.556}, "sites": [["Y", "1a", 0, 0, 0], ["Hg", "1c", 0.5, 0.5, 0], ["In", "2e", 0, 0.5, 0.5]], "relaxed_in": "r²SCAN", "before_relaxation": {"source": "a calculated one from the Alexandria database", "space_group": "P4/mmm", "cell": {"a": 4.62, "c": 4.593}, "sites": [["Y", "1a", 0, 0, 0], ["Hg", "1c", 0.5, 0.5, 0], ["In", "2e", 0, 0.5, 0.5]]}}, "notes_on_the_results": {"notes": ["The formation energy is relative to hcp Y (ferromagnetic in r²SCAN, unlike the real metal; the moments lower that metal by about 40 meV per Y atom), solid Hg and tetragonal In.", "The relaxed crystal is itself among the listed phases, one from Alexandria.", "No lower state came from starting with parallel or opposed spins."]}, "run_times": {"relaxation_and_ground_state": ["The learned potential PET-MAD, first guess at the structure, which DFT may not use (4 atoms): 16 s on 4 vCPUs (AMD EPYC).", "Our DFT code, r²SCAN single point, 11 runs: from 3 s (4 atoms, 320 k-points, light settings) to 6 s (8 atoms, 160 k-points, spin-polarised, light settings) on 4 vCPUs (AMD EPYC), summing to 45 s.", "Our DFT code, r²SCAN relaxation (4 atoms, 392 k-points, 4 steps): 5 s on 4 vCPUs (AMD EPYC).", "Our DFT code, r²SCAN relaxation (4 atoms, 2,178 k-points, 5 steps): 13 s on 16 vCPUs (Intel Xeon).", "Our DFT code, r²SCAN single point with band energies (4 atoms, 432 k-points, bands at 210 k-points): 7 s on 4 vCPUs (AMD EPYC).", "Our DFT code, r²SCAN single point with density of states (4 atoms, 1,458 k-points): 10 s on 4 vCPUs (AMD EPYC).", "Our DFT code, r²SCAN+SOC single point with density of states (4 atoms, 1,458 k-points): 18 s on 16 vCPUs (Intel Xeon).", "Together these used 14 vCPU-minutes."]}}